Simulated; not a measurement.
{"series": "Loss of an alkene from NiPr2 in MMe2(NiPr2), in the gas", "what_changes": "the central atom, M", "about": "These values are gathered from the members' own records, and the series may have further members that aren't given here. A pair of members is compared in the methods that have both. The methods disagree on it if two put it in opposite orders, each by more than any stated margin, and it's otherwise too close to tell if one is within that margin. Signs are counted likewise. A percentage is null where the mean size is within the margin. Agreement between methods doesn't show that they're right.", "quantities": [{"quantity": "the reaction's enthalpy at 298 K, in kJ/mol", "methods_and_checks": ["Single points, in Gaussian bases, on PBE0-D3(BJ) structures, with shared vibrational and spin–orbit terms. CCSD(T) is in a triple-zeta basis, with MP2's correction to quadruple zeta. A member may never have been made. The check that follows covers only the members that are marked as within it. On 16 measured enthalpies of reductive elimination (of H2, CH4, SiH4 or a halogen, mostly from groups 13 and 14), ωB97M-V is off by a mean of 11 kJ/mol (3.7%), and passes the marks that were set beforehand."], "members": [{"member": "BMe2(NiPr2)", "ωB97M-V": 49.8, "PBE0-D3(BJ)": 56.0, "r²SCAN-D4": 47.4, "ωB97M(2)": 52.0, "CCSD(T)": 50.0}, {"member": "AlMe2(NiPr2)", "ωB97M-V": 58.5, "PBE0-D3(BJ)": 66.4, "r²SCAN-D4": 57.4, "ωB97M(2)": 59.9, "CCSD(T)": 56.7}, {"member": "GaMe2(NiPr2)", "ωB97M-V": 61.9, "PBE0-D3(BJ)": 69.1, "r²SCAN-D4": 61.0, "ωB97M(2)": 64.2, "CCSD(T)": 61.6}, {"member": "InMe2(NiPr2)", "ωB97M-V": 66.0, "PBE0-D3(BJ)": 73.5, "r²SCAN-D4": 65.7, "ωB97M(2)": 68.8, "CCSD(T)": 66.2}], "agreement": {"margin": 4.0, "all methods": {"on_each_member's_sign": {"agree": 4, "disagree": 0}, "on_each_pair's_order": {"agree": 5, "disagree": 0, "too_close_to_tell": 1}}, "PBE0-D3(BJ) against ωB97M-V": {"on_each_member's_sign": {"agree": 4, "disagree": 0}, "on_each_pair's_order": {"agree": 5, "disagree": 0, "too_close_to_tell": 1}, "mean_difference": 7.2, "mean_absolute_difference_as_percent_of_the_mean_size": 12.2, "mean_absolute_difference_in_changes_between_members_as_percent_of_their_mean_size": 10.4}, "r²SCAN-D4 against ωB97M-V": {"on_each_member's_sign": {"agree": 4, "disagree": 0}, "on_each_pair's_order": {"agree": 5, "disagree": 0, "too_close_to_tell": 1}, "mean_difference": -1.17, "mean_absolute_difference_as_percent_of_the_mean_size": 2.0, "mean_absolute_difference_in_changes_between_members_as_percent_of_their_mean_size": 12.5}, "ωB97M(2) against ωB97M-V": {"on_each_member's_sign": {"agree": 4, "disagree": 0}, "on_each_pair's_order": {"agree": 5, "disagree": 0, "too_close_to_tell": 1}, "mean_difference": 2.18, "mean_absolute_difference_as_percent_of_the_mean_size": 3.7, "mean_absolute_difference_in_changes_between_members_as_percent_of_their_mean_size": 8.3}, "CCSD(T) against ωB97M-V": {"on_each_member's_sign": {"agree": 4, "disagree": 0}, "on_each_pair's_order": {"agree": 5, "disagree": 0, "too_close_to_tell": 1}, "mean_difference": -0.425, "mean_absolute_difference_as_percent_of_the_mean_size": 1.1, "mean_absolute_difference_in_changes_between_members_as_percent_of_their_mean_size": 12.5}}}, {"quantity": "the saddle point's enthalpy over the separate reactants at 298 K, in kJ/mol", "methods_and_checks": ["Single points, in Gaussian bases, on PBE0-D3(BJ) structures, with shared vibrational and spin–orbit terms. CCSD(T) is in a triple-zeta basis, with MP2's correction to quadruple zeta. A member may never have been made. The check that follows covers only the members that are marked as within it. A check on 9 measured activation energies (of β-hydride elimination from alkyls of B, Al and Ga, and of the decay of SiH4, Si2H6 and GeH4) missed its marks, as only 5 gave a saddle in PBE0. With ωB97M-V added for such saddles, 9 of the same cases give one, and ωB97M-V is off by a mean of 10 kJ/mol (6.3%), and most on Si2H6, whose saddle lies under its products. Its changes between like molecules are 83% off, and too few are clear for a verdict."], "members": [{"member": "BMe2(NiPr2)", "ωB97M-V": 336.9, "PBE0-D3(BJ)": 326.6, "r²SCAN-D4": 307.7, "ωB97M(2)": 340.7, "CCSD(T)": 341.0}, {"member": "AlMe2(NiPr2)", "ωB97M-V": 276.7, "PBE0-D3(BJ)": 267.8, "r²SCAN-D4": 265.4, "ωB97M(2)": 281.2, "CCSD(T)": 281.9}, {"member": "GaMe2(NiPr2)", "ωB97M-V": 272.7, "PBE0-D3(BJ)": 264.7, "r²SCAN-D4": 260.1, "ωB97M(2)": 277.0, "CCSD(T)": 276.7}, {"member": "InMe2(NiPr2)", "ωB97M-V": 269.6, "PBE0-D3(BJ)": 260.0, "r²SCAN-D4": 254.5, "ωB97M(2)": 273.4, "CCSD(T)": 270.9}], "agreement": {"margin": 4.0, "all methods": {"on_each_member's_sign": {"agree": 4, "disagree": 0}, "on_each_pair's_order": {"agree": 4, "disagree": 0, "too_close_to_tell": 2}}, "PBE0-D3(BJ) against ωB97M-V": {"on_each_member's_sign": {"agree": 4, "disagree": 0}, "on_each_pair's_order": {"agree": 4, "disagree": 0, "too_close_to_tell": 2}, "mean_difference": -9.2, "mean_absolute_difference_as_percent_of_the_mean_size": 3.2, "mean_absolute_difference_in_changes_between_members_as_percent_of_their_mean_size": 3.7}, "r²SCAN-D4 against ωB97M-V": {"on_each_member's_sign": {"agree": 4, "disagree": 0}, "on_each_pair's_order": {"agree": 4, "disagree": 0, "too_close_to_tell": 2}, "mean_difference": -17.0, "mean_absolute_difference_as_percent_of_the_mean_size": 5.9, "mean_absolute_difference_in_changes_between_members_as_percent_of_their_mean_size": 27.3}, "ωB97M(2) against ωB97M-V": {"on_each_member's_sign": {"agree": 4, "disagree": 0}, "on_each_pair's_order": {"agree": 4, "disagree": 0, "too_close_to_tell": 2}, "mean_difference": 4.1, "mean_absolute_difference_as_percent_of_the_mean_size": 1.4, "mean_absolute_difference_in_changes_between_members_as_percent_of_their_mean_size": 1.3}, "CCSD(T) against ωB97M-V": {"on_each_member's_sign": {"agree": 4, "disagree": 0}, "on_each_pair's_order": {"agree": 4, "disagree": 0, "too_close_to_tell": 2}, "mean_difference": 3.65, "mean_absolute_difference_as_percent_of_the_mean_size": 1.3, "mean_absolute_difference_in_changes_between_members_as_percent_of_their_mean_size": 5.7}}}]}